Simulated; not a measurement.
{"formula": "SrCu5As3", "space_group": "Cmcm", "property": "optical response and colour of a metal", "method": {"name": "r²SCAN", "program": "dft", "known_error": "In our tests on 21 metals, its reflectance near 633 nm missed the measured one by 4 percentage points in the median, but by 19 to 28 in copper, TiN and AuAl₂, and in an earlier test by 38 in VN."}, "notes": ["The spectrum is that of independent particles, without local fields or spin–orbit coupling. The free electrons' damping isn't calculated, but taken as 0.1 eV. The transitions between bands are smeared by 0.1 eV, and their lifetimes, which would smooth peaks and dips, are left out.", "A reflectance is a flat surface's at normal incidence, and the colour is that of its mirror reflection in daylight. They and ε are means over polarisations. The film is free-standing and has that mean ε, and the sunlight is AM1.5G. The sphere is far smaller than the wavelength, and a value for a range is a mean over photon energy. The dip is the lowest clear local minimum from 390 to 750 nm, and its place is only rough.", "r²SCAN puts the filled d bands of Cu too high, so any transitions from them begin too low, in a true metal by some tenths of an eV.", "The lowest plasmon is taken as the first energy at which ε₁ rises through zero with an ε₂ under 2, or under 5 if that zero is sharp. The strongest peak of energy loss can lie far higher. Over 8 eV ε₁ often grazes zero, so the plasmon can be many eV wide, and another zero could have counted. Its energy hasn't been tested against measurement."], "structure": {"cell": {"a": 3.932, "b": 12.55, "c": 12.138}, "sites": [["Sr", "4c", 0, 0.1644, 0.25], ["Cu", "4a", 0, 0, 0], ["Cu", "8f", 0, 0.1876, 0.5623], ["Cu", "8f", 0, 0.446, 0.1457], ["As", "4c", 0, 0.8803, 0.25], ["As", "8f", 0, 0.3784, 0.5493]], "relaxed_in": "r²SCAN", "starting_structure": "a guess, made by putting other elements into another crystal's structure, and relaxing or resizing it with learned potentials"}, "values": {"unscreened_plasma_energy_of_free_electrons_eV": 3.47, "least_unscreened_plasma_energy_over_polarisations_eV": 2.25, "polarisation_of_plasmon_and_onset": "along a", "lowest_plasmon_eV": 15.45, "interband_onset_eV": null, "reflectance_percent": {"450 nm": 43, "550 nm": 38, "633 nm": 34, "650 nm": 34}, "permittivity_at_633_nm": {"ε1": 6.2, "ε2": 10}, "dip_in_reflectance": {"wavelength_nm": 650, "reflectance_percent": 34}, "interband_ε2": {"0.5 eV": 30, "0.75 eV": 37, "1 eV": 20, "1.25 eV": 12, "1.5 eV": 9.1, "2 eV": 9.9, "3 eV": 14, "5 eV": 8.1}, "colour_CIELAB": {"L*": 68, "a*": -3, "b*": -6, "C*": 7}, "sunlight_absorbed_by_an_opaque_piece_percent": 52, "daylight_through_a_10_nm_film_percent": 36, "width_of_hyperbolic_range_eV": 0.0, "absorption_of_a_small_sphere_in_water_um2_per_um3": {"400 to 700 nm": 13, "700 to 1350 nm": 10}, "mean_interband_ε2_from_800_to_2500_nm": 22}, "ground_state": {"method": "r²SCAN", "program": "dft", "energy_above_hull_meV_per_atom": 1, "magnetic_order": "none"}, "notes_on_the_results": {"notes": ["The free electrons' plasma energy is 3.47 eV (4.4 along a, 3.4 along b and 2.3 along c). The plasmon is given for light polarised along a, where the crystal conducts best. That polarisation's ε₁ first rises through zero at 1.66 eV, but with an ε₂ of 5.1 that is too damped to count as a plasmon. The lowest zero that is sharp, or has little loss, is the plasmon at 15.45 eV.", "Up to 8 eV, the mean ε₂ of the transitions between bands has a local peak of 14 at 2.6 eV. For light polarised along a, the ε₂ of the transitions between bands is already over 1 at 0.3 eV, the lowest energy that is looked at, so no onset is given. A clear window, in which it stays under 1 just above the plasmon, is looked for only where the plasmon lies under 5 eV.", "At 633 nm, by axis, ε is 4.8 + 4.7i along a, 5.7 + 9.4i along b and 8.2 + 16i along c. Depending on the polarisation, it reflects 23% along a, 35% along b and 45% along c, a contrast of 22 points.", "Between 0.5 and 5 eV, a small sphere of it in water absorbs with its most prominent peak at 1.56 eV, where its cross-section for each volume is 18 μm² per μm³ and ε is −2.4 + 5.5i for the polarisation that absorbs most. By 5 eV that cross-section has risen further, to 59. The sphere's plasmon needs ε₁ near −3.5 and a small ε₂.", "From 2.99 eV to 4.00 eV, ε₁ is negative for one polarisation and positive for another, and that is the widest of several such stretches. But to count as hyperbolic it has to be larger in size than ε₂ in both, and no such range is 0.05 eV wide. Within that stretch it comes nearest at 3.48 eV, where ε is 2.3 + 12i along a, 1.3 + 11i along b and −1.2 + 11i along c."]}, "run_times": {"this_property": ["r²SCAN single point with independent-particle optics (18 atoms, 192 k-points, 251 bands, k·p interpolation between the k-points): 94 s on 16 vCPUs (AMD EPYC)."]}}